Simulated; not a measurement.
{"material": "amorphous C₄₀Si₃₈H₂₂ at 1.914 g/cm³", "family": "covalent amorphous films", "design": {"base": "Si", "second": "C", "second_percent": 40, "third": "H", "third_percent": 22, "fourth": null, "fourth_percent": 0, "packing": 79}, "nominal_atomic_percent": {"C": 40.0, "H": 22.0, "Si": 38.0}, "method": "One cell of this glass, which learned potentials quenched from the melt and DFT then relaxed. One cell's values scatter about the glass's. Springs hindered gas molecules from forming while it was hot, and where there is Si they also hinder any O from bonding to C or H. The density is an input. So fast a quench leaves far more dangling bonds than a real film has, and the composition may really crystallise or unmix. VASP then calculated the cells in r²SCAN+rVV10 at one k-point, without spin. A cell counts as relaxed if no force is over 0.15 eV/Å. A learned potential proposes how the ions follow a strain or a field, and directions in which it slides are pinned. That can leave one cell's modulus a fifth too high. The moduli are Voigt's averages, an upper bound. Neighbours are counted within 0.4 Å of the sum of their covalent radii but not across four-membered rings, and their means are over the atoms other than hydrogen. The mean bond length averages each kind of bond's median, and leaves out bonds to hydrogen. The formation energy is from the elements' crystals and molecules, whose runs had their own cutoff and k-meshes, with no correction. The electrons' responses are plain r²SCAN's. The spectrum is of independent electrons on a finer mesh, with the empty bands raised by HSE06's shift. The index is at 633 nm, from ε∞ in a finite field, with that spectrum's dispersion. A defect's absorption can pull a cell's index below √ε∞.", "check_against_measurements": {"summary": "Against measurements on deposited films, at their measured densities, this method's mean error, and its root-mean-square error in a change, were: Young's modulus 15% high and 31% (9 cases, and 4 with no value); index 31% high and 76% (10 cases, and 7 with no value); dielectric constant κ 4% low and 23% (13 cases, and 1 with no value). Over amorphous materials of all sorts, they were 1% high and 2% for 50 bond lengths, and 1% high and 13% for 53 coordination numbers. The index did no better than predicting no change. No formation energy or thermal conductivity was compared.", "properties": {"Young's modulus": {"bar": "missed, with an error in a change of 31%, against a bar of 22% and 143% for predicting no change", "least_change_taken_as_resolved": "37%"}, "dielectric constant κ": {"bar": "missed, with an error in a change of 23%, against a bar of 15% and 40% for predicting no change", "least_change_taken_as_resolved": "27%"}, "mean bond length": {"bar": "missed, with an error in a change of 2.7% among films, against a bar of 2% and 22% for predicting no change", "least_change_taken_as_resolved": "4%"}, "mean coordination number": {"bar": "missed, with an error in a change of 13% (15% among films), against a bar of 10% and 69% for predicting no change", "least_change_taken_as_resolved": "17%"}}, "failed": {"refractive index": "an error in a change of 76%, against a bar of 3.5% and 18% for predicting no change"}}, "atoms_in_the_cell": {"C": 47, "H": 26, "Si": 45}, "density_g_per_cm3": 1.914, "youngs_modulus_gpa": 112.596, "mean_coordination": 3.913, "mean_bond_length_angstrom": 1.908, "formation_energy_ev_per_atom": 0.144, "pressure_gpa": -4.528, "static_dielectric_constant": 7.825, "refractive_index": 2.288, "bulk_modulus_gpa": 54.453, "shear_modulus_gpa": 48.727, "electronic_dielectric_constant": 5.199, "hse06_gap_between_levels_at_gamma_ev": 0.941, "failures": [], "structure_from_the_learned_potential": {"cubic_cell_side_angstrom": 11.718, "positions_angstrom": {"C": [[7.614, 0.872, 1.213], [10.644, 8.388, 0.778], [7.192, 6.254, 10.491], [8.336, 3.779, 0.169], [8.054, 6.512, 1.482], [7.597, 8.506, 6.333], [1.085, 4.552, 9.49], [0.664, 4.27, 3.915], [2.553, 3.06, 0.269], [7.798, 11.271, 7.65], [5.645, 2.328, 11.026], [3.615, 11.234, 10.399], [10.973, 3.037, 11.573], [11.618, 10.031, 3.434], [5.081, 8.289, 10.29], [9.155, 6.559, 7.991], [7.678, 9.355, 0.73], [10.684, 8.53, 6.24], [1.668, 7.169, 11.084], [10.184, 9.434, 7.434], [7.174, 3.944, 8.462], [11.652, 7.569, 8.902], [5.048, 9.642, 7.845], [0.61, 1.208, 10.106], [9.286, 9.857, 10.09], [0.37, 7.174, 3.197], [3.038, 7.209, 8.704], [4.279, 5.11, 10.063], [9.913, 3.776, 8.483], [8.095, 5.359, 5.745], [9.156, 8.009, 3.438], [0.035, 5.405, 6.77], [5.452, 4.773, 0.971], [1.88, 11.567, 0.781], [0.993, 1.362, 2.79], [6.412, 11.109, 10.414], [9.878, 2.48, 2.794], [8.387, 8.628, 9.702], [10.32, 5.322, 1.934], [0.874, 9.79, 10.121], [5.753, 6.42, 7.659], [5.035, 11.464, 1.101], [10.228, 5.936, 10.782], [10.442, 11.603, 0.868], [0.872, 7.28, 4.473], [8.744, 1.302, 10.16], [8.508, 4.957, 4.49]], "H": [[8.962, 2.428, 5.428], [7.388, 0.544, 7.408], [6.907, 1.24, 1.968], [6.399, 8.258, 2.932], [3.41, 9.217, 0.748], [10.283, 0.432, 6.529], [0.558, 2.794, 7.4], [4.979, 5.798, 7.176], [11.4, 1.989, 5.029], [5.594, 4.237, 1.919], [7.305, 2.693, 3.75], [1.476, 9.721, 5.921], [1.367, 9.21, 1.216], [10.805, 10.654, 3.839], [4.896, 5.693, 1.201], [5.001, 0.32, 2.027], [4.192, 10.056, 7.301], [1.684, 0.982, 3.567], [6.472, 3.441, 7.782], [5.93, 6.799, 4.978], [6.11, 10.729, 5.577], [2.289, 3.906, 0.928], [9.121, 10.384, 5.329], [9.056, 11.612, 3.279], [3.078, 4.578, 7.508], [0.444, 1.214, 9.019]], "Si": [[4.963, 10.115, 9.707], [1.71, 11.42, 10.567], [9.522, 9.841, 0.239], [2.077, 1.586, 1.299], [6.09, 5.383, 9.241], [10.583, 1.221, 11.069], [8.633, 8.325, 7.861], [0.176, 5.444, 2.715], [0.001, 4.044, 7.97], [9.254, 0.764, 2.086], [10.883, 8.497, 2.638], [9.88, 3.61, 1.322], [6.853, 6.783, 6.14], [0.371, 11.393, 1.977], [9.099, 8.6, 5.173], [1.007, 3.033, 10.759], [8.546, 2.767, 9.047], [1.595, 8.144, 9.393], [2.821, 5.233, 8.813], [10.943, 6.904, 7.345], [4.531, 3.716, 11.395], [3.645, 6.967, 10.521], [0.715, 8.608, 0.056], [9.854, 6.642, 0.713], [3.518, 10.669, 0.527], [7.434, 2.138, 11.522], [9.415, 10.984, 6.815], [10.955, 9.359, 9.194], [0.469, 9.01, 5.096], [8.066, 11.323, 9.579], [0.788, 5.521, 5.218], [7.662, 8.184, 2.161], [7.194, 5.286, 0.382], [8.876, 6.747, 9.798], [0.301, 6.176, 10.171], [5.076, 0.642, 11.01], [6.899, 8.16, 10.815], [6.743, 10.971, 0.589], [6.567, 10.035, 6.806], [4.748, 7.853, 8.365], [11.617, 2.587, 3.69], [8.684, 3.114, 4.135], [8.602, 4.865, 7.502], [8.926, 6.065, 3.075], [9.806, 4.154, 10.619]]}}, "structure_relaxed_by_dft": {"cubic_cell_side_angstrom": 11.718, "positions_angstrom": {"C": [[7.603, 0.877, 1.168], [10.645, 8.376, 0.754], [7.191, 6.253, 10.452], [8.372, 3.77, 0.07], [8.125, 6.467, 1.401], [7.568, 8.469, 6.351], [1.107, 4.563, 9.498], [0.603, 4.259, 3.907], [2.579, 3.059, 0.267], [7.787, 11.255, 7.682], [5.67, 2.327, 10.95], [3.61, 11.245, 10.423], [11.0, 3.019, 11.562], [11.545, 10.009, 3.414], [5.052, 8.277, 10.323], [9.202, 6.635, 8.052], [7.687, 9.335, 0.786], [10.649, 8.457, 6.264], [1.698, 7.174, 11.104], [10.155, 9.42, 7.417], [7.213, 3.994, 8.288], [11.685, 7.591, 8.945], [5.063, 9.634, 7.862], [0.62, 1.21, 10.08], [9.276, 9.889, 10.095], [0.436, 7.148, 3.124], [3.03, 7.204, 8.715], [4.286, 5.108, 10.072], [9.914, 3.825, 8.539], [8.398, 5.743, 5.637], [9.226, 7.849, 3.435], [0.04, 5.419, 6.808], [5.507, 4.727, 0.97], [1.856, 11.582, 0.811], [0.889, 1.39, 2.774], [6.407, 11.079, 10.453], [9.781, 2.507, 2.774], [8.368, 8.653, 9.75], [10.435, 5.3, 1.85], [0.869, 9.798, 10.163], [5.678, 6.404, 7.666], [5.027, 11.489, 1.126], [10.264, 5.916, 10.751], [10.423, 11.6, 0.855], [0.8, 7.254, 4.441], [8.728, 1.323, 10.112], [8.483, 4.997, 4.353]], "H": [[8.856, 2.527, 5.42], [7.34, 0.52, 7.44], [6.897, 1.269, 1.916], [6.456, 8.117, 2.973], [3.355, 9.239, 0.778], [10.373, 0.496, 7.382], [0.543, 2.779, 7.427], [4.873, 5.811, 7.199], [11.259, 1.991, 5.032], [5.699, 4.144, 1.885], [7.189, 2.583, 3.736], [1.399, 9.692, 5.881], [1.37, 9.223, 1.239], [10.666, 10.559, 3.795], [4.973, 5.638, 1.283], [5.003, 0.323, 2.068], [4.212, 10.049, 7.304], [1.614, 1.037, 3.537], [6.508, 3.537, 7.576], [5.864, 6.72, 4.996], [6.109, 10.752, 5.589], [2.321, 3.935, 0.9], [9.428, 11.195, 5.43], [9.021, 11.604, 3.251], [3.082, 4.564, 7.51], [0.469, 1.178, 8.99]], "Si": [[4.959, 10.108, 9.723], [1.708, 11.433, 10.584], [9.514, 9.838, 0.244], [1.996, 1.615, 1.296], [6.099, 5.371, 9.196], [10.575, 1.216, 11.034], [8.612, 8.366, 7.886], [0.332, 5.395, 2.575], [0.003, 4.045, 7.99], [9.22, 0.777, 2.071], [10.87, 8.443, 2.627], [9.889, 3.613, 1.281], [6.768, 6.771, 6.177], [0.325, 11.378, 1.998], [9.062, 7.776, 5.302], [1.018, 3.04, 10.741], [8.53, 2.752, 8.918], [1.616, 8.171, 9.416], [2.827, 5.231, 8.818], [10.977, 6.935, 7.407], [4.566, 3.717, 11.377], [3.639, 6.954, 10.537], [0.714, 8.612, 0.078], [9.907, 6.614, 0.67], [3.501, 10.696, 0.553], [7.46, 2.129, 11.463], [9.491, 11.1, 6.913], [10.948, 9.355, 9.183], [0.352, 8.976, 5.094], [8.04, 11.33, 9.572], [0.67, 5.505, 5.196], [7.722, 8.1, 2.191], [7.231, 5.268, 0.327], [8.898, 6.77, 9.82], [0.321, 6.188, 10.185], [5.084, 0.643, 11.022], [6.888, 8.159, 10.836], [6.736, 10.952, 0.618], [6.604, 10.03, 6.795], [4.737, 7.855, 8.391], [11.5, 2.601, 3.696], [8.519, 3.174, 4.101], [8.707, 5.008, 7.42], [9.026, 5.982, 2.979], [9.845, 4.14, 10.569]]}}, "run_times": ["melt and quenches on learned NEPs in LAMMPS, and an anneal on PET-MAD-S 1.6, 6 runs (118 to 119 atoms): 2,684 to 7,940 s each on 4 vCPUs (AMD EPYC, Intel Xeon).", "r²SCAN+rVV10 relaxation in VASP, 6 runs (118 to 119 atoms): 755 to 1,338 s each on 16 vCPUs (AMD EPYC).", "r²SCAN response to a field in VASP, 3 runs (118 atoms): 1,147 to 2,226 s each on 16 vCPUs (AMD EPYC).", "r²SCAN response to a field in VASP (again, by damped steps, as the Born charges had missed their sum rule), 3 runs (118 atoms): 2,892 to 3,806 s each on 16 vCPUs (AMD EPYC, Intel Xeon).", "r²SCAN+rVV10 force constants in VASP, 3 runs (118 atoms): 438 to 1,212 s each on 16 vCPUs (AMD EPYC, Intel Xeon).", "r²SCAN+rVV10 elastic constants in VASP, 6 runs (118 to 119 atoms): 1,016 to 5,259 s each on 16 vCPUs (AMD EPYC, Intel Xeon).", "HSE06 levels in VASP, 4 runs (118 to 119 atoms): 101 to 155 s each on 16 vCPUs (AMD EPYC, Intel Xeon).", "r²SCAN optical spectrum in VASP, 4 runs (118 to 119 atoms): 497 to 925 s each on 16 vCPUs (AMD EPYC).", "r²SCAN response to a field in VASP, with no result: 109 s on 16 vCPUs (AMD EPYC)."]}